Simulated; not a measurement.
{"formula": "RbB6", "space_group": "Pm-3m", "property": "relaxed structure and formation energy", "method": {"name": "r²SCAN", "program": "dft", "known_error": "On alloys and other crystals with few anions or none in our tests, it missed measured formation enthalpies by 0.05 eV per atom and volumes by 1.5% on average. Its competing phases and elements may have used any of our builds. Put on one zero, their energies agreed within 0.13 meV per atom in nine of ten, but about one magnetic run in fifty ended in another state."}, "notes": ["A learned potential took the relaxation's first steps, and DFT finished it. No distortion of lower symmetry was looked for, except any that an order of spins or orbitals brings, so the crystal may be unstable against one.", "The hull is built from a list of measured and predicted phases of these elements, in the same method. Most of those were relaxed by a learned potential and then loosely by DFT, which in a few left the potential's cell as it was.", "The states at the Fermi level are averaged over about 0.1 eV.", "The formation energy is relative to bcc Rb and α-rhombohedral B.", "Our list of phases has no other structure of this formula, so none was compared."], "values": {"formation_energy_eV_per_atom": -0.009, "energy_above_hull_meV_per_atom": 0, "cohesive_energy_eV_per_atom": 5.42, "band_gap_eV": 0.0, "states_at_fermi_level_per_eV_per_atom": 0.19, "unenhanced_sommerfeld_coefficient_mJ_per_K2_per_mol_of_atoms": 0.44, "density_g_per_cm3": 3.22, "volume_Å3_per_atom": 11.06, "magnetic_order": "none", "dimensions_of_bonding": 3, "is_polar": false, "nearest_neighbours_Å": {"B–B": 1.71, "Rb–B": 3.13}, "neighbours": {"Rb": "24 B at 3.13 Å", "B": "5 B (1 at 1.71 and 4 at 1.81 Å) and 4 Rb at 3.13 Å"}, "lowest_mixture_of_other_formulas": [{"formula": "B", "share_of_atoms": 0.857}, {"formula": "Rb", "share_of_atoms": 0.143}], "energy_above_that_mixture_meV_per_atom": -9}, "structure": {"cell": {"a": 4.262}, "sites": [["Rb", "1a", 0, 0, 0], ["B", "6f", 0.2002, 0.5, 0.5]], "relaxed_in": "r²SCAN", "before_relaxation": {"source": "a calculated one, made by putting other elements into a structure from the Materials Project or the Crystallography Open Database and relaxing it with the learned potential PET-OMat", "space_group": "Pm-3m", "cell": {"a": 4.269}, "sites": [["Rb", "1a", 0, 0, 0], ["B", "6f", 0.2005, 0.5, 0.5]]}}, "notes_on_the_results": {"notes": ["The relaxed crystal is itself among the listed phases, one built by analogy with a form of KB₆.", "No moments survive from a start with parallel spins."]}, "run_times": {"relaxation_and_ground_state": ["r²SCAN single point, 4 runs (7 atoms): from 3 s (1,024 k-points) to 5 s (500 k-points, spin-polarised, light settings) on 4 vCPUs, summing to 15 s.", "r²SCAN relaxation (7 atoms, 500 k-points, 5 steps): 3 s on 16 vCPUs (AMD EPYC).", "r²SCAN single point with band energies (7 atoms, 9×9×9 k-mesh, bands at 118 k-points): 10 s on 4 vCPUs (Intel Xeon Platinum 8488C).", "Together these used 2.5 vCPU-minutes."]}}